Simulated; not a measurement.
{"formula": "UFeSi", "space_group": "Pnma", "property": "orbital make-up of the electronic states", "method": {"name": "r²SCAN, with Löwdin's projections of the states", "program": "our DFT code", "known_error": "In our tests on 61 crystals, our DFT code and VASP agreed within 0.05 eV on a centre and 1 point on a share nine times in ten, but another choice of orbitals often changes a share by 10 to 60% of itself, and typically moves a centre by 0.1 eV, or by 0.3 for an early metal's d and 0.7 for a metal's p."}, "notes": ["Our DFT code projects the states on free atoms' orbitals, made orthogonal by Löwdin's method, and our own script averages over energy, so counts and shares are approximate.", "A shell's centre is the mean energy of the middle 80% of its filled states, over all its element's atoms, and its marks are the means around their 10% and 90% points. Its count includes its share of the bonds, so a formally empty shell has one too.", "Energies are from the Fermi level, and states are counted down to −12 eV, or −17 for U 6d and Si 3p. A shell may have gaps between its marks, so its centre is a mean and needn't be a level. Weight in a distant band can pull a mark far out, and the centre too.", "In reality the 5f states of U are much changed by spin–orbit coupling and by correlation, which are left out, so their figures are only a rough guide.", "Densities of states are of both spins, and are converged to about 5%, except beside narrow peaks and in dips. Those at the Fermi level are averaged over about 0.1 eV, so beside a steep edge they take in its tail.", "The rest of the states lies in shells that aren't named, such as most elements' outer s, or in no orbital, as between the atoms. Most metals' empty p shells aren't projected on, so their neighbours' counts and shares take in part of that weight.", "The d shell of U is wide enough to take in part of the neighbours' states, so its weight in the filled states and at the Fermi level can be too high.", "The remaining notes are on the crystal's structure and ground state.", "A partly filled 5f shell has several states in r²SCAN, and a calculation can end in one that is up to 0.1 eV per atom above the lowest, with another gap and another ranking of the magnetic orders. In our tests, r²SCAN's volumes for metals with moments on uranium ran from 4% too small to 7% too large.", "DFT can miss strong correlation in the 5f bands of uranium, so the real states at the Fermi level may be quite different.", "r²SCAN can give a metal moments that are too large, or that the real one lacks, and can choose the wrong order."], "caution": "The crystal's structure or ground state is in some doubt; see the notes after the results.", "structure": {"cell": {"a": 7.13, "b": 4.233, "c": 6.578}, "sites": [["U", "4c", 0.0214, 0.25, 0.1781], ["Fe", "4c", 0.356, 0.25, 0.944], ["Si", "4c", 0.195, 0.25, 0.6139]], "relaxed_in": "r²SCAN", "starting_structure": "a measured one from the Crystallography Open Database"}, "values": {"filled_shells": {"U 6d": {"electrons_per_atom": 3.1, "centre_eV": -2.97, "lower_mark_eV": -7.4, "upper_mark_eV": -0.7}, "U 5f": {"electrons_per_atom": 2.9, "centre_eV": -0.79, "lower_mark_eV": -2.6, "upper_mark_eV": -0.2}, "Fe 3d": {"electrons_per_atom": 6.8, "centre_eV": -2.32, "lower_mark_eV": -4.0, "upper_mark_eV": -0.7}, "Si 3p": {"electrons_per_atom": 2.7, "centre_eV": -3.12, "lower_mark_eV": -4.9, "upper_mark_eV": -0.8}}, "states_at_the_fermi_level_per_eV_per_atom": 0.74, "mean_states_per_eV_per_atom_in_ranges_from_the_fermi_level": {"−1.5 to 0 eV": 1.35, "−0.3 to 0 eV": 1.28, "0 to 0.3 eV": 0.8, "0 to 1.5 eV": 1.38}, "shares_at_the_fermi_level_percent": {"U 5f": 48, "Fe 3d": 22, "Si 3p": 13, "U 6d": 12, "the rest": 5}, "states_at_the_fermi_level_per_eV_per_atom_of_its_element": {"U 6d": 0.27, "U 5f": 1.07, "Fe 3d": 0.48, "Si 3p": 0.3}}, "ground_state": {"method": "r²SCAN", "program": "our DFT code", "energy_above_hull_meV_per_atom": 0, "magnetic_order": "ferrimagnetic", "kind_of_order_is_decided_in_this_method": false}, "notes_on_the_results": {"notes": ["Within 1.5 eV of the Fermi level the density of states, per eV and atom and averaged over about 0.1 eV, is highest (2.85) at +1.35 eV. Within 1.5 eV of the Fermi level it is lowest (0.69) at +0.05 eV.", "The remaining notes are on the crystal's structure and ground state.", "Started from a learned potential's guess instead, DFT relaxes the crystal into another form, with space group Pnma and 15.94 Å³ per atom, which is 3 meV per atom lower.", "The ground state's moments on uranium are the spins alone, without the orbital moments that spin–orbit coupling brings. The real moments on uranium, and their order, may be quite different, and in many such metals they vanish.", "The magnetic order is undecided, since the lowest states are too close to rank with confidence.", "Spin–orbit coupling takes the ground state's density of states at the Fermi level from 0.74 to 0.92 per eV per atom. So large a change may come from a sharp peak, and is then unreliable."]}, "run_times": {"this_property": ["Our DFT code, r²SCAN single point with density of states (12 atoms, 270 k-points, 1,440-point k-mesh for the density of states, spin-polarised): 92 s on 16 vCPUs (AMD EPYC)."]}}